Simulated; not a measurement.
{"formula": "Y4Ru3Zn", "space_group": "P4/mmm", "property": "electric field gradients and quadrupole couplings", "method": {"name": "r²SCAN", "program": "dft", "known_error": "In our tests on 74 crystals, 83 quadrupole couplings of various elements lay typically 10% from the measured ones, and within 25% four times in five, though small ones can be far off."}, "caution": "Some of these results are doubtful; see the notes after them.", "structure": {"cell": {"a": 4.836, "c": 6.903}, "sites": [["Y", "4i", 0, 0.5, 0.2419], ["Ru", "1a", 0, 0, 0], ["Ru", "1b", 0, 0, 0.5], ["Ru", "1c", 0.5, 0.5, 0], ["Zn", "1d", 0.5, 0.5, 0.5]], "relaxed_in": "r²SCAN", "starting_structure": "a calculated one from the Alexandria database"}, "values": {"sites": null}, "ground_state": {"method": "r²SCAN", "program": "dft", "energy_above_hull_meV_per_atom": 0, "magnetic_order": "none"}, "notes_on_the_results": {"notes": ["The gradients are for atoms at rest. Vzz is the tensor's principal value of largest size, in 10²¹ V/m², and η its asymmetry. C_Q is the size of eQVzz/h, for ⁶⁷Zn, which has spin 5/2 and Q = +122 mb (Stone, IAEA, INDC(NDS)-0833, 2021). A site's number counts its element's sites in the structure's order. None is given as a value, since a gradient at Zn didn't settle.", "The gradient at Zn didn't settle, since its Vzz of about +0.25 changes by 0.10 on a coarser mesh of k-points.", "Vzz at other sites: Y −2.41 (with η = 0.91, so of unsure sign), Ru1 −1.72, Ru2 −5.50, Ru3 +4.83.", "At another element's site that isn't called unsure, a coarser mesh of k-points may change the gradient by up to a quarter, or by 0.04 × 10²¹ V/m² where it is small."]}, "run_times": {"this_property": ["r²SCAN single point with electric field gradients (8 atoms, 2,304 k-points): 14 s on 16 vCPUs (AMD EPYC).", "r²SCAN single point with electric field gradients (8 atoms, 1,210 k-points): 16 s on 4 vCPUs (AMD EPYC).", "Together these used 4.8 vCPU-minutes."]}}